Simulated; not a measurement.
{"formula": "Pb7Bi4Se13", "space_group": "C2/m", "property": "an insulator's quasiparticle gap, as photoemission measures it", "method": {"name": "G₀W₀, starting from the crystal as relaxed in r²SCAN+rVV10", "program": "dft", "settings": {"start": "PBE"}, "as_run": ["G₀W₀ from PBE, by the DFT code, on the structure that r²SCAN+rVV10 relaxed in the DFT code, with the screening's full dependence on frequency and without spin–orbit coupling or phonons."], "by_quantity": ["band gap, least direct gap: G₀W₀ from PBE"], "in_general": "One step of many-body perturbation theory corrects a starting functional's band edges for screened exchange and correlation. Excitons, phonons and spin–orbit coupling, which usually lower absorption edges, are left out. Started from r²SCAN it averaged 0.1 eV above 24 simple solids' measured gaps, and started from HSE06 0.3, scattering by 0.2. From r²SCAN, shallow filled d levels left gaps too narrow, by 1.4 eV in CuCl and 0.5 in ZnO, probably partly because our basis is incomplete. The DFT code calculates the quasiparticle levels. Our own scripts extrapolate them in plane waves and k-points, interpolate the corrections onto the crystal's denser bands, and for heavy atoms may estimate spin–orbit coupling from its effect in r²SCAN.", "caveats": ["One step of GW depends on its start. From PBE it usually leaves gaps too narrow, most with shallow filled d levels, or where it more than doubles PBE's gap.", "The real crystal has Pb and Bi partly mixed. This is an ordered model of it."]}, "notes": ["G₀W₀ from PBE, by the DFT code, on the structure that r²SCAN+rVV10 relaxed in the DFT code, with the screening's full dependence on frequency and without spin–orbit coupling or phonons."], "caution": "Some of these results are doubtful; see the notes after them.", "structure": {"cell": {"a": 14.072, "b": 4.229, "c": 23.654, "beta": 96.79}, "sites": [["Pb", "2a", 0, 0, 0], ["Pb", "4i", 0.1472, 0, 0.5414], ["Pb", "4i", 0.2611, 0, 0.2844], ["Pb", "4i", 0.4799, 0, 0.163], ["Bi", "4i", 0.2571, 0, 0.9138], ["Bi", "4i", 0.4407, 0, 0.6234], ["Se", "2d", 0, 0.5, 0.5], ["Se", "4i", 0.0784, 0, 0.6518], ["Se", "4i", 0.1207, 0, 0.1178], ["Se", "4i", 0.1514, 0, 0.8071], ["Se", "4i", 0.2082, 0, 0.408], ["Se", "4i", 0.3672, 0, 0.0402], ["Se", "4i", 0.3834, 0, 0.7314]], "relaxed_in": "r²SCAN+rVV10", "starting_structure": "a calculated one from the Materials Project"}, "values": {"band_gap_by_G₀W₀_from_PBE_in_eV": 0.85, "least_direct_gap_by_G₀W₀_from_PBE_in_eV": 0.85, "excess_of_the_least_direct_gap_over_the_band_gap_by_G₀W₀_from_PBE_in_eV": 0}, "notes_on_the_results": {"notes": ["Band gap by G₀W₀: 0.85 eV, direct, at the zone-boundary point k = (1, 0, −0.5). Here k is in the reciprocal axes of the conventional cell.", "In PBE, G₀W₀'s two edge states lie 0.51 eV apart. With bare exact exchange in place of PBE's exchange and correlation they would lie 4.8 eV apart, so screening takes back 4.0 eV. The quasiparticles' weights Z are 0.75 at the top and 0.77 at the bottom.", "Convergence: 12 k-points, with the screening and the empty bands cut off at 100 eV, give an unconverged 0.77 eV. Extrapolating the mesh, from 5 and 12 points, changes that by −0.09 eV. Extrapolating the basis, by runs with harder PAW files and cutoffs of up to 260 eV on a coarser mesh, and by a remainder that is fitted to higher cutoffs in small cells, changes it by +0.18 eV. An edge lies between the mesh's points, where the correction is interpolated. The numerical error is about ±0.10 eV, mostly from the k-mesh.", "Spin–orbit coupling narrows r²SCAN's gap by 0.58 eV."], "on_the_method": {"caveats": ["An edge lies between the mesh's points, where the correction is interpolated. The numerical error is about ±0.10 eV, mostly from the k-mesh."], "uncertainty_of_the_calculation": {"band gap": "0.1 eV"}}}, "run_times": {"this_calculation": ["G₀W₀@PBE quasiparticle energies with their ground state, 3 runs (24 atoms): from 4.4 min (3 k-points, 1,934 bands, 105 eV screening cutoff) to 11 min (5 k-points, 1,770 bands, 100 eV screening cutoff) on 16 vCPUs, summing to 20 min.", "G₀W₀@PBE quasiparticle energies with their ground state, 3 runs (24 atoms): from 13 min (3 k-points, 3,591 bands, 165 eV screening cutoff) to 2.4 h (3 k-points, 6,880 bands, 260 eV screening cutoff) on 60 vCPUs (AMD EPYC), summing to 2.9 h.", "r²SCAN+rVV10 single point with band energies (24 atoms, 40 k-points, bands at 3 k-points): 14 s on 16 vCPUs (Intel Xeon).", "r²SCAN single point (24 atoms, 20 k-points): 25 s on 4 vCPUs (AMD EPYC).", "r²SCAN single point (24 atoms, 80 k-points): 26 s on 16 vCPUs (AMD EPYC).", "r²SCAN single point with band energies, 4 runs (24 atoms, 40 k-points): from 14 s (bands at 11 k-points) to 45 s (bands at 98 k-points) on 16 vCPUs, summing to 92 s.", "r²SCAN+SOC single point with band energies, 2 runs (24 atoms, 40 k-points): 60 s (with a search for the band edges over many further k-points) and 63 s (bands at 9 k-points) on 16 vCPUs.", "Together these used 183 vCPU-hours."]}}